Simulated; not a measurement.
{"formula": "Ba5Cd2Sb4O2", "space_group": "C2/m", "property": "lattice thermal conductivity", "of": {"temperature_K": 300}, "method": {"name": "harmonic phonons by finite displacements in r²SCAN+rVV10", "program": "Our DFT code for the forces and phonopy 4.13 for the interpolation, with our own scripts for the force constants and sums", "known_error": "In our tests of r²SCAN, 11 of 136 crystals with a measured structure had an imaginary mode, and in 7 crystals whose lowest mode was at 20i to 73i cm⁻¹, VASP's lay within 9 cm⁻¹ of it."}, "notes": ["The values leave out spin–orbit coupling."], "caution": "Some of these results are doubtful; see the notes after them.", "values": {"conductivity_W_per_m_K": null}, "structure": {"cell": {"a": 17.197, "b": 4.945, "c": 12.218, "beta": 132.47}, "sites": [["Ba", "2a", 0, 0, 0], ["Ba", "4i", 0.0268, 0, 0.7043], ["Ba", "4i", 0.3021, 0, 0.6507], ["Cd", "4i", 0.2612, 0, 0.1239], ["Sb", "4i", 0.3649, 0, 0.0097], ["Sb", "4i", 0.3926, 0, 0.4348], ["O", "4i", 0.126, 0, 0.3062]], "relaxed_in": "r²SCAN+rVV10", "starting_structure": "a measured one from the Crystallography Open Database"}, "ground_state": {"method": "r²SCAN+rVV10", "program": "our DFT code", "energy_above_hull_meV_per_atom": 0, "magnetic_order": "none"}, "notes_on_the_results": {"notes": ["No conductivity was calculated, since the Boltzmann equation needs every phonon to be real.", "With so small a gap the electrons are smeared by 0.15 eV, as a metal's are, which can put some of them across it.", "There are imaginary modes at 3 of the 6 wavevectors that were calculated. The lowest calculated mode is 18i cm⁻¹ at Γ. It has 69% of its kinetic energy on Ba, 16% on O and 11% on Sb. O moves furthest. So the crystal would probably distort at 0 K, unless zero-point motion prevents it. Heat can make such a structure stable, which harmonic phonons can't show.", "The remaining notes are on the crystal's structure and ground state.", "In r²SCAN+rVV10, a gap as narrow as this crystal's is often half the real one, or less."]}, "run_times": {"this_property": ["Our DFT code, r²SCAN+rVV10 single point, 170 runs: from 14 s (13 atoms, 128 k-points) to 3.4 min (26 atoms, 192 k-points) on 16 vCPUs, summing to 2.6 h.", "phonopy, phonon spectrum and thermal properties from given force constants (13 atoms): 2 s on 4 vCPUs (AMD EPYC).", "phonopy, phonon density of states from given force constants (13 atoms): 1 s on 4 vCPUs (AMD EPYC).", "Together these used 41 vCPU-hours."]}}